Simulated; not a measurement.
{"formula": "Na2Tl2MnO6", "space_group": "C2/m", "property": "relaxed structure and formation energy", "method": {"name": "r²SCAN", "program": "our DFT code", "known_error": "On oxides and halides in our tests, it missed measured formation enthalpies by 0.07 eV per atom and volumes by 1% on average. Its competing phases and elements may have used any of our builds. Put on one zero, their energies agreed within 0.13 meV per atom in nine of ten, but about one magnetic run in fifty ended in another state."}, "notes": ["A learned potential took the relaxation's first steps, and DFT finished it. No distortion of lower symmetry was looked for, except any that an order of spins or orbitals brings, so the crystal may be unstable against one.", "The values with spin–orbit coupling rest on a further run, with no atom moved and the spins started along c. All the others leave it out. In our tests on six compounds, our DFT code and VASP differed by 0.01 eV per atom on average in the coupling's effect on the formation energy.", "The hull is built from a list of measured and predicted phases of these elements, in the same method. Most of those were relaxed by a learned potential and then loosely by DFT, which in a few left the potential's cell as it was.", "In our tests the cohesive energies of 22 transition metals missed by 0.4 eV per atom on average, and a compound carries its elements' errors in proportion.", "Without spin–orbit coupling, which lowers free atoms of Tl, Pb, Bi and Po, the cohesive energy is too high.", "A label such as O1 counts that element's sites, in the structure's order.", "Our list of phases has no other structure of this formula, so none was compared.", "Its gap is called direct or indirect in the zone of the magnetic cell, which is twice as large as the crystal's primitive cell and folds its bands.", "r²SCAN can choose the wrong magnetic order, or give one to a crystal that really has none."], "caution": "Some of these results are doubtful; see the notes after them.", "structure": {"cell": {"a": 5.655, "b": 9.542, "c": 5.775, "beta": 107.58}, "sites": [["Na", "4g", 0, 0.1592, 0], ["Tl", "4h", 0, 0.3359, 0.5], ["Mn", "2c", 0, 0, 0.5], ["O", "4i", 0.2184, 0, 0.3035], ["O", "8j", 0.2012, 0.146, 0.6996]], "relaxed_in": "r²SCAN", "before_relaxation": {"source": "a calculated one from the Alexandria database", "space_group": "C2/m", "cell": {"a": 5.728, "b": 9.705, "c": 5.892, "beta": 107.13}, "sites": [["Na", "4g", 0, 0.158, 0], ["Tl", "4h", 0, 0.3356, 0.5], ["Mn", "2c", 0, 0, 0.5], ["O", "4i", 0.2222, 0, 0.3034], ["O", "8j", 0.2014, 0.1476, 0.7001]]}}, "values": {"formation_energy_eV_per_atom": -1.381, "energy_above_hull_meV_per_atom": 76, "cohesive_energy_eV_per_atom": 3.8, "band_gap_eV": 1.52, "gap_is_direct": false, "least_direct_gap_eV": 1.6, "density_g_per_cm3": 6.77, "volume_Å3_per_atom": 13.5, "magnetic_order": "antiferromagnetic", "kind_of_order_is_decided_in_this_method": true, "net_moment_μB_per_formula_unit": 0.0, "formation_energy_with_spin_orbit_eV_per_atom": -1.364, "band_gap_with_spin_orbit_eV": 1.52, "dimensions_of_bonding": 3, "is_polar": false, "nearest_neighbours_Å": {"Mn–O": 1.91, "Tl–O": 2.26, "Na–O": 2.35}, "neighbours": {"Na": "6 O (2 at 2.35, 2 at 2.37 and 2 at 2.75 Å) [NaO₆ octahedron, uneven bonds, angles 71 to 105°]", "Tl": "6 O (2 at 2.26, 2 at 2.28 and 2 at 2.32 Å) [TlO₆ octahedron, angles 72 to 102°]", "Mn": "6 O (2 at 1.91 and 4 at 1.94 Å) [MnO₆ octahedron]", "O1": "1 Mn at 1.91 Å, 2 Tl at 2.28 Å and 2 Na at 2.37 Å", "O2": "1 Mn at 1.94 Å, 2 Tl at 2.26 and 2.32 Å and 2 Na at 2.35 and 2.75 Å"}, "shortest_distances_of_other_pairs_Å": {"Na–Na": 3.04, "Tl–Tl": 3.13, "Tl–Mn": 3.2, "Na–Mn": 3.26, "Na–Tl": 3.34}, "lowest_mixture_of_other_formulas": [{"formula": "NaTlO2", "space_group": "R-3m", "share_of_atoms": 0.485, "formation_energy_eV_per_atom": -1.212, "structure_is_from": "the Materials Project"}, {"formula": "Na2Mn3O7", "space_group": "P-1", "share_of_atoms": 0.364, "formation_energy_eV_per_atom": -2.065, "structure_is_from": "the Materials Project"}, {"formula": "Tl2O3", "space_group": "Ia-3", "share_of_atoms": 0.151, "formation_energy_eV_per_atom": -0.783, "structure_is_from": "the Materials Project"}], "energy_above_that_mixture_meV_per_atom": 76}, "notes_on_the_results": {"notes": ["Through its 6 O, Na shares edges with 3 Na, 4 Tl and 2 Mn, and corners with 4 Tl and 2 Mn. Through its 6 O, Tl shares edges with 4 Na, 3 Tl and 3 Mn, and corners with 4 Na. Through its 6 O, Mn shares edges with 4 Na and 6 Tl, and corners with 4 Na.", "The formation energy is relative to bcc Na, hcp Tl, antiferromagnetic δ-Mn (lower in r²SCAN than its usual form) and O₂ molecules.", "A non-collinear magnetic order, of which none was calculated, is likely to be lower.", "Without a U, the gap in r²SCAN of a compound with moments on an open d shell can be several times too narrow."]}, "run_times": {"relaxation_and_ground_state": ["The learned potential PET-OMat, first guess at the structure, which DFT may not use (11 atoms): 7 s on 4 vCPUs (AMD EPYC).", "Our DFT code, r²SCAN single point, 6 runs: from 5 s (11 atoms, 4×4×4 k-mesh, light settings) to 23 s (22 atoms, 32 k-points, spin-polarised, light settings) on 4 vCPUs (Intel Xeon), summing to 87 s.", "Our DFT code, r²SCAN single point, 4 runs (spin-polarised): from 8 s (11 atoms, 256 k-points) to 22 s (22 atoms, 147 k-points) on 16 vCPUs, summing to 54 s.", "Our DFT code, r²SCAN relaxation, 2 runs (spin-polarised): 11 s (11 atoms, 63 k-points, 6 steps) and 15 s (22 atoms, 30 k-points, 4 steps) on 16 vCPUs (Intel Xeon).", "Our DFT code, r²SCAN single point with band energies, 3 runs (22 atoms, spin-polarised): from 7 s (24 k-points, bands at 12 k-points) to 32 s (147 k-points, bands at 76 k-points) on 16 vCPUs (Intel Xeon), summing to 70 s.", "Our DFT code, r²SCAN+SOC single point with band energies (22 atoms, 24 k-points, bands at 12 k-points): 35 s on 16 vCPUs (Intel Xeon).", "Together these used 56 vCPU-minutes."]}}